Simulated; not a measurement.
{"formula": "Sc8C2N3", "space_group": "C2/m", "property": "surface energy and work function", "of": {"face": "(2 0 -1)", "terminations": ["Sc4C2N, with Sc4N2 at 2.30 Å beneath it as cut", "Sc4N2, with Sc4C2N at 2.30 Å beneath it as cut"]}, "method": {"name": "r²SCAN on a slab", "program": "dft", "known_error": "In our r²SCAN tests, work functions were 0.2 eV too low on average and up to 0.7 (37 faces of 16 crystals), and five elements' mean surface energies within 21% of measurement; compounds' are untested."}, "notes": ["The surface stress is rough: in our test on one face of a metal, it went from 0.8 to 1.9 N/m with the mesh and the thickness.", "The slab's two sides differ, so its energy and stress are their means, and any pair of numbers is in the order of the terminations.", "The slab is bare and stoichiometric. A learned potential (PET-OMat) chose its cut and starting positions, from which r²SCAN relaxed it, with its middle held. A reconstruction may have been missed, and no other thickness was tried."], "structure": {"cell": {"a": 11.286, "b": 6.529, "c": 5.632, "beta": 109.16}, "sites": [["Sc", "4i", 0.117, 0, 0.7409], ["Sc", "4i", 0.3793, 0, 0.28], ["Sc", "8j", 0.1252, 0.2398, 0.2626], ["C", "4i", 0.2517, 0, 0.5038], ["N", "2a", 0, 0, 0], ["N", "4h", 0, 0.2503, 0.5]], "relaxed_in": "r²SCAN", "starting_structure": "a calculated one from the Alexandria database", "slab": {"atoms": 39, "thickness_A": 13.8, "surface_cell": {"a": 6.53, "b": 7.3, "gamma": 116.5}}}, "values": {"mean_surface_energy_J_per_m2": 1.29, "work_function_eV": [2.97, 2.72], "mean_tensile_surface_stress_averaged_over_directions_N_per_m": 2.1, "outer_atoms_move_out_from_slab_middle_A": [{"Sc": 0.0, "C": -0.08, "N": -0.1}, {"Sc": {"least": -0.14, "greatest": -0.02}, "N": -0.05}]}, "ground_state": {"method": "r²SCAN", "program": "dft", "energy_above_hull_meV_per_atom": 23, "magnetic_order": "none"}, "notes_on_the_results": {"notes": ["The cut breaks 37.5 Sc–Sc (3.10 to 3.48 Å), 7.0 Sc–N (2.24 to 2.27 Å) and 4.7 Sc–C (2.20 to 2.33 Å) bonds per nm², for the two new faces together."]}, "run_times": {"this_property": ["The learned potential PET-OMat, first guess at the structure, which DFT may not use (13 atoms): 8 s on 4 vCPUs (Intel Xeon).", "The learned potential PET-OMat, screening and relaxations of candidate slabs, 3 runs (at most 112 atoms): from 50 s (1 face) to 4.8 min (14 faces) on 16 vCPUs, summing to 7.1 min.", "r²SCAN relaxation in a fixed cell (26 atoms, 36 k-points, cell with vacuum, 5 steps): 2.2 min on 4 vCPUs (Intel Xeon 6975P-C).", "r²SCAN relaxation in a fixed cell, 2 runs (cell with vacuum): 45 s (39 atoms, 36 k-points, 7 steps) and 73 s (52 atoms, 24 k-points, 6 steps) on 16 vCPUs (AMD EPYC).", "r²SCAN single point, 2 runs: 2.4 min (13 atoms, 1,215 k-points) and 4.5 min (26 atoms, 81 k-points, cell with vacuum) on 4 vCPUs.", "r²SCAN single point, 4 runs: from 19 s (13 atoms, 1,053 k-points) to 2.0 min (26 atoms, 585 k-points) on 16 vCPUs, summing to 4.2 min.", "r²SCAN relaxation in a fixed cell (26 atoms, 42 k-points, cell with vacuum, 4 steps): 29 s on 16 vCPUs (AMD EPYC).", "r²SCAN single point, 2 runs: 26 s (26 atoms, 90 k-points, cell with vacuum) and 66 s (13 atoms, 1,080 k-points) on 16 vCPUs.", "Together these used 4.7 vCPU-hours.", "These runs were for 4 cuts of its faces together."]}}